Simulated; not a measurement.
{"formula": "Zn4NiSe5", "space_group": "P1", "property": "band gap", "method": {"name": "HSE06, without phonons or spin–orbit coupling", "program": "dft", "known_error": "In our tests on 44 magnetic insulators of 3d metals, HSE06 missed the measured gap, mostly an edge of absorption, by 0.7 eV on average, and was usually too wide."}, "notes": ["Whether the gap is direct is judged in the zone of the magnetic cell, which is twice as large as the crystal's primitive cell and folds its bands.", "HSE06 can open a false gap in a magnetic chalcogenide, pnictide or intermetallic compound of V, Cr, Fe, Co or Ni that is really a metal, or make a real gap far too wide: in one of our tests three times the measured one.", "The remaining notes are on the crystal's structure and ground state.", "r²SCAN can choose the wrong magnetic order, or give one to a crystal that really has none."], "caution": "The crystal's structure or ground state is in some doubt; see the notes after the results.", "structure": {"cell": {"a": 3.981, "b": 6.855, "c": 8.886, "alpha": 74.44, "beta": 78.04, "gamma": 74.89}, "sites": [["Zn", "1a", 0, 0, 0], ["Zn", "1a", 0.2065, 0.4008, 0.1955], ["Zn", "1a", 0.4155, 0.792, 0.4062], ["Zn", "1a", 0.6338, 0.1899, 0.6], ["Ni", "1a", 0.7809, 0.5853, 0.8073], ["Se", "1a", 0.0375, 0.2532, 0.7467], ["Se", "1a", 0.1904, 0.6549, 0.9414], ["Se", "1a", 0.4077, 0.0469, 0.1525], ["Se", "1a", 0.6151, 0.4464, 0.3476], ["Se", "1a", 0.824, 0.8356, 0.5599]], "relaxed_in": "r²SCAN", "starting_structure": "a guess, made by putting other elements into another crystal's structure, and relaxing or resizing it with learned potentials"}, "values": {"band_gap_eV": 1.84, "gap_type": "indirect", "least_direct_gap_eV": 2.02}, "ground_state": {"method": "r²SCAN", "program": "dft", "energy_above_hull_meV_per_atom": 44, "band_gap_eV": 0.46, "magnetic_order": "antiferromagnetic"}, "notes_on_the_results": {"notes": ["The remaining notes are on the crystal's structure and ground state.", "The crystal's relaxation began in space group Cm with 10 atoms in the primitive cell, and didn't keep that symmetry."]}, "run_times": {"this_property": ["HSE06 single point with band energies (20 atoms, 18 k-points, bands at 8 k-points, spin-polarised): 3.1 min on 16 vCPUs (AMD EPYC)."]}}